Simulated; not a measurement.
{"material": "amorphous SiO₂/largely crystalline HfO₂ with an oxide layer of 50% Ce and 50% Li", "family": "dipole layers between amorphous silica and largely crystalline hafnia", "design": {"dopant": "Li", "codopant": "Ce", "share": 50}, "added_cations_1e14_per_cm2": {"Ce": 3.63, "Li": 3.63}, "method": "Learned potentials made this structure. NEP89 quenched the two films, and PET-MAD relaxed them, and then, with every mass set to 25 u, melted the middle of the stack at 5000 K, held it at 3200 K for 4.5 ps, cooled it to 1400 K in 9 ps and then to 100 K, and relaxed it. r²SCAN at 500 eV (PAW, Γ point, dipole correction) then relaxed it for up to 12 steps, towards 0.12 eV/Å. Atoms tagged 0 stayed where the potentials put them, and those tagged 2 moved as one body. The undoped stacks' and crystalline oxides' values were calculated beforehand in the DFT code, with the same PAW files. A threshold shift is the vacuum step of a blank, which is the same stack with a layer of HfO₂, less this stack's.", "check_against_measurements": "This method missed its check: for six elements, differences between mean shifts were 0.32 V off, where 0.25 was allowed and predicting no change gives 0.44. That supports a large change's direction, and not its size. The other quantities are unchecked. No measured shift was compared for Ce. No measured shift was compared for Li.", "limits": "There is no silicon channel, gate metal or fixed charge, and the layer was put at the interface by hand. The potentials have no explicit long-range electrostatics. PET-MAD's energies favour large dipoles more than r²SCAN's do, so it probably exaggerates differences between layers. The slab's free faces can set its gap. The melt's height is fixed by an assumed volume for each oxide, which the added thickness mostly repeats.", "note": "This is one small glass. Its step scatters from glass to glass by 0.6 to 1.2 V, depending on the layer, so only the mean of many is a prediction. A state's shares are as the DFT code divides it among the atoms, and another division would give other shares.", "zero_of_the_shifts": "The blank only adds HfO₂ to HfO₂, which should shift nothing, yet its vacuum step lies 0.26 ± 0.05 V from that of the stack with no layer, for an unknown cause. So the zero of these shifts is unsure by about that much, and those from the blank were mostly more negative than the measured ones.", "threshold_shift_of_all_cells_V": {"mean": -0.729, "standard_error": 0.064, "cells": 121, "mean_from_the_stack_with_no_layer": -0.467}, "r2SCAN": {"vacuum_step_hafnia_less_silica_eV": -0.721, "slab_gap_eV": 1.675, "highest_filled_state_shares": {"O": 0.95, "Si": 0.0, "Hf": 0.05, "Li": 0.0, "Ce": 0.0}, "lowest_empty_state_shares": {"O": 0.03, "Si": 0.0, "Hf": 0.0, "Li": 0.0, "Ce": 0.96}, "threshold_shift_V": -0.247, "largest_force_left_eV_per_angstrom": 0.112, "dopants": {"Ce": {"effective_coordination_number": 4.93, "oxygen_bond_angstrom": 2.233, "share_of_its_oxygens_on_Si": 0.44, "share_of_its_oxygens_on_Hf": 0.5}, "Li": {"effective_coordination_number": 3.18, "oxygen_bond_angstrom": 2.024, "share_of_its_oxygens_on_Si": 0.38, "share_of_its_oxygens_on_Hf": 0.62}}, "Si_O_Si_bridges": 43, "oxygens_on_one_Si": 10, "O_O_bonds": 0}, "structure_from_the_learned_potentials": {"cell_angstrom": [10.5, 10.5, 29.0], "elements": "O O O Si O O Si O O Si Si Si O O Si Si O Si O Si O Si Si Si O O Si O Si O O O Si Si O O Si O O Si O O Si O O O O O O O O O O Si O Si Si O O Si O O O O O O O O Si O O O O Hf Hf O O O O O O O O Hf Hf O O Hf O O O Hf O O O O Hf Hf O O O O Hf O Hf O O O Hf O Hf Hf O O O O O Hf Hf Hf O O O Hf Hf O O Hf O Hf O O O Hf O Hf O O O O Hf O Hf O O O Li O O Ce Ce O Li O Ce Ce Li Li O O O O", "tags": "011011110011110001000010000011011101011110111101000011001110011110001010212112212221211212111111112222111222212212111221122122111222221121122211111111111111111111", "positions_angstrom": [[9.99, 1.163, 5.568], [9.015, 7.389, 11.992], [2.563, 10.381, 12.047], [6.334, 0.602, 7.358], [10.114, 8.151, 9.518], [8.806, 2.117, 12.269], [8.077, 2.14, 10.835], [0.5, 9.021, 11.646], [8.33, 4.993, 8.061], [7.31, 4.896, 9.325], [0.054, 1.871, 9.484], [4.348, 8.939, 9.984], [9.07, 1.355, 9.829], [0.227, 3.144, 10.441], [10.016, 8.405, 7.949], [2.273, 7.023, 7.178], [2.165, 5.665, 6.28], [8.185, 5.987, 11.905], [5.89, 4.426, 8.644], [10.462, 2.546, 6.357], [2.137, 4.033, 8.349], [7.879, 7.685, 6.135], [7.676, 7.488, 16.192], [8.198, 4.75, 6.444], [9.816, 9.944, 7.448], [5.176, 10.099, 6.806], [4.969, 8.501, 7.028], [7.59, 0.715, 6.34], [8.131, 2.179, 13.745], [7.502, 6.083, 10.376], [8.616, 7.689, 7.572], [3.382, 4.7, 10.619], [0.352, 4.425, 11.398], [9.606, 8.527, 11.005], [2.608, 6.528, 8.703], [7.673, 3.57, 10.246], [9.007, 10.452, 6.123], [1.034, 9.207, 16.075], [2.034, 7.939, 13.399], [6.97, 10.182, 10.311], [3.232, 2.166, 11.076], [3.49, 7.952, 6.584], [2.085, 8.791, 12.05], [9.462, 4.924, 11.997], [6.749, 1.174, 10.981], [6.875, 6.041, 16.111], [8.546, 9.016, 5.371], [0.187, 4.795, 15.1], [6.987, 0.029, 8.723], [0.841, 7.789, 7.227], [8.214, 6.169, 5.601], [1.482, 3.083, 5.996], [3.208, 8.193, 10.921], [3.119, 3.631, 11.828], [6.249, 7.796, 6.29], [5.566, 3.624, 7.245], [2.293, 5.19, 9.514], [7.015, 5.673, 12.947], [1.247, 0.848, 9.85], [2.477, 4.132, 6.765], [10.492, 2.224, 7.94], [8.352, 9.553, 10.849], [5.725, 9.264, 10.807], [3.668, 10.405, 9.652], [0.131, 7.402, 17.868], [5.664, 2.043, 7.558], [4.088, 3.887, 6.617], [4.992, 8.235, 8.617], [2.651, 0.717, 10.648], [6.736, 4.058, 6.197], [0.96, 5.539, 10.382], [9.41, 3.754, 6.014], [3.607, 0.479, 21.615], [9.149, 0.49, 19.454], [2.195, 5.736, 22.1], [2.622, 3.939, 17.879], [2.542, 0.491, 17.999], [8.816, 2.237, 23.58], [8.818, 9.233, 23.581], [2.499, 5.701, 19.943], [1.08, 0.486, 21.815], [6.331, 3.988, 21.815], [0.758, 9.237, 23.627], [6.497, 5.702, 18.311], [10.111, 0.486, 23.207], [2.485, 2.261, 19.944], [8.992, 7.48, 15.282], [2.196, 9.236, 22.1], [8.013, 4.131, 18.023], [8.816, 5.738, 23.582], [0.112, 4.063, 17.962], [9.238, 4.015, 19.586], [7.75, 2.244, 19.903], [0.027, 0.517, 17.871], [5.372, 7.45, 17.976], [7.737, 9.193, 19.889], [3.965, 7.527, 19.557], [6.513, 2.236, 18.18], [8.859, 7.48, 21.622], [3.566, 9.234, 23.573], [8.859, 0.481, 21.624], [0.757, 2.237, 23.628], [1.27, 9.259, 18.17], [2.48, 9.262, 19.966], [1.351, 5.786, 18.284], [6.332, 0.488, 21.814], [3.606, 3.983, 21.617], [1.078, 3.986, 21.812], [4.859, 7.486, 23.202], [6.901, 8.917, 16.18], [7.447, 9.237, 22.108], [2.194, 2.237, 22.1], [5.026, 9.266, 19.733], [6.005, 2.236, 23.628], [5.011, 5.724, 19.772], [7.834, 0.47, 17.932], [10.29, 2.233, 19.689], [4.859, 0.485, 23.2], [10.111, 3.985, 23.206], [1.29, 2.178, 18.231], [5.41, 4.021, 17.989], [1.081, 7.485, 21.814], [6.332, 7.488, 21.817], [3.931, 3.961, 19.482], [4.859, 3.986, 23.201], [6.006, 5.736, 23.629], [7.97, 7.418, 17.872], [6.463, 9.308, 18.221], [2.013, 6.049, 16.231], [7.446, 2.237, 22.107], [3.564, 2.234, 23.57], [3.566, 5.737, 23.572], [0.759, 5.735, 23.626], [10.111, 7.485, 23.206], [2.667, 7.567, 18.06], [9.221, 7.479, 19.498], [3.608, 7.482, 21.615], [4.999, 2.232, 19.7], [10.279, 9.228, 19.635], [8.856, 3.984, 21.624], [7.446, 5.737, 22.109], [6.006, 9.238, 23.628], [3.898, 0.493, 19.488], [10.316, 5.769, 19.784], [8.315, 3.764, 14.223], [1.59, 3.996, 12.438], [5.244, 1.861, 12.363], [1.058, 2.4, 16.115], [5.341, 0.496, 17.909], [9.283, 3.496, 16.104], [2.238, 4.07, 15.309], [7.739, 5.796, 19.965], [7.555, 0.494, 15.919], [7.005, 2.627, 16.254], [6.07, 4.318, 14.512], [0.622, 7.423, 15.141], [0.169, 0.538, 15.791], [3.868, 6.694, 16.536], [6.522, 2.109, 13.63], [8.982, 1.346, 14.845], [4.279, 4.877, 15.43], [4.127, 3.557, 13.054]]}, "structure_after_r2SCAN": {"cell_angstrom": [10.5, 10.5, 29.0], "elements": "O O O Si O O Si O O Si Si Si O O Si Si O Si O Si O Si Si Si O O Si O Si O O O Si Si O O Si O O Si O O Si O O O O O O O O O O Si O Si Si O O Si O O O O O O O O Si O O O O Hf Hf O O O O O O O O Hf Hf O O Hf O O O Hf O O O O Hf Hf O O O O Hf O Hf O O O Hf O Hf Hf O O O O O Hf Hf Hf O O O Hf Hf O O Hf O Hf O O O Hf O Hf O O O O Hf O Hf O O O Li O O Ce Ce O Li O Ce Ce Li Li O O O O", "tags": "011011110011110001000010000011011101011110111101000011001110011110001010212112212221211212111111112222111222212212111221122122111222221121122211111111111111111111", "positions_angstrom": [[9.99, 1.163, 5.568], [9.07, 7.445, 11.944], [2.619, 10.464, 12.02], [6.334, 0.602, 7.358], [10.174, 8.2, 9.516], [8.938, 2.253, 12.264], [8.144, 2.176, 10.862], [0.557, 9.062, 11.679], [8.33, 4.993, 8.061], [7.31, 4.896, 9.325], [0.118, 1.9, 9.485], [4.409, 9.005, 9.967], [9.143, 1.382, 9.868], [0.314, 3.186, 10.411], [10.016, 8.405, 7.949], [2.273, 7.023, 7.178], [2.165, 5.665, 6.28], [8.222, 6.079, 11.816], [5.89, 4.426, 8.644], [10.462, 2.546, 6.357], [2.137, 4.033, 8.349], [7.879, 7.685, 6.135], [7.901, 8.206, 16.074], [8.198, 4.75, 6.444], [9.816, 9.944, 7.448], [5.176, 10.099, 6.806], [4.969, 8.501, 7.028], [7.59, 0.715, 6.34], [8.349, 2.586, 13.737], [7.489, 6.127, 10.322], [8.616, 7.689, 7.572], [3.394, 4.75, 10.622], [0.365, 4.483, 11.344], [9.672, 8.592, 10.994], [2.608, 6.528, 8.703], [7.674, 3.579, 10.248], [9.007, 10.452, 6.123], [1.366, 9.939, 15.95], [2.237, 8.096, 13.384], [7.018, 10.219, 10.323], [3.301, 2.253, 11.156], [3.49, 7.952, 6.584], [2.166, 8.883, 12.001], [9.443, 4.974, 11.842], [6.835, 1.193, 11.038], [7.095, 6.769, 16.017], [8.546, 9.016, 5.371], [0.405, 5.495, 14.952], [6.987, 0.029, 8.723], [0.841, 7.789, 7.227], [8.214, 6.169, 5.601], [1.482, 3.083, 5.996], [3.23, 8.276, 10.851], [3.126, 3.73, 11.872], [6.249, 7.796, 6.29], [5.566, 3.624, 7.245], [2.304, 5.195, 9.504], [7.058, 5.858, 12.883], [1.355, 0.916, 9.82], [2.477, 4.132, 6.765], [10.492, 2.224, 7.94], [8.413, 9.601, 10.83], [5.782, 9.284, 10.805], [3.793, 10.512, 9.663], [0.447, 8.129, 17.702], [5.664, 2.043, 7.558], [4.088, 3.887, 6.617], [4.992, 8.235, 8.617], [2.751, 0.816, 10.643], [6.736, 4.058, 6.197], [0.97, 5.593, 10.338], [9.41, 3.754, 6.014], [4.002, 1.24, 21.49], [9.506, 1.239, 19.33], [2.59, 6.497, 21.975], [2.936, 4.671, 17.771], [2.877, 1.25, 17.866], [9.211, 2.999, 23.455], [9.213, 9.994, 23.456], [2.875, 6.46, 19.808], [1.475, 1.248, 21.69], [6.726, 4.749, 21.69], [1.153, 9.998, 23.502], [6.825, 6.439, 18.195], [10.506, 1.247, 23.082], [2.851, 3.009, 19.816], [9.188, 8.203, 15.125], [2.591, 9.997, 21.975], [8.329, 4.803, 17.861], [9.212, 6.499, 23.457], [0.425, 4.808, 17.817], [9.57, 4.77, 19.445], [8.115, 3.011, 19.792], [0.36, 1.276, 17.744], [5.702, 8.204, 17.882], [8.114, 9.94, 19.761], [4.303, 8.273, 19.425], [6.827, 2.977, 18.12], [9.254, 8.242, 21.498], [3.961, 9.995, 23.448], [9.254, 1.243, 21.499], [1.152, 2.998, 23.503], [1.626, 10.011, 18.035], [2.85, 10.02, 19.819], [1.688, 6.51, 18.177], [6.727, 1.25, 21.69], [4.001, 4.744, 21.492], [1.473, 4.747, 21.687], [5.254, 8.247, 23.077], [7.152, 9.653, 16.078], [7.842, 9.998, 21.983], [2.589, 2.998, 21.974], [5.382, 10.018, 19.637], [6.4, 2.998, 23.503], [5.377, 6.475, 19.663], [8.157, 1.244, 17.824], [10.645, 2.994, 19.56], [5.254, 1.246, 23.075], [10.506, 4.747, 23.081], [1.634, 2.931, 18.126], [5.723, 4.77, 17.872], [1.476, 8.247, 21.689], [6.727, 8.249, 21.692], [4.273, 4.719, 19.364], [5.254, 4.747, 23.076], [6.401, 6.497, 23.504], [8.285, 8.16, 17.734], [6.792, 10.049, 18.147], [2.264, 6.721, 16.127], [7.841, 2.998, 21.982], [3.959, 2.996, 23.445], [3.961, 6.499, 23.447], [1.154, 6.496, 23.502], [10.506, 8.246, 23.081], [2.989, 8.303, 17.917], [9.571, 8.227, 19.359], [4.003, 8.243, 21.49], [5.36, 2.985, 19.597], [10.644, 9.967, 19.487], [9.251, 4.746, 21.499], [7.842, 6.498, 21.984], [6.401, 10.0, 23.503], [4.239, 1.24, 19.365], [10.682, 6.523, 19.654], [8.603, 4.177, 14.108], [1.578, 4.098, 12.426], [5.367, 2.107, 12.51], [1.312, 3.135, 15.976], [5.67, 1.237, 17.803], [9.638, 4.123, 15.966], [2.504, 4.775, 15.12], [8.121, 6.532, 19.812], [7.783, 1.022, 15.866], [7.138, 3.366, 16.118], [6.282, 4.698, 14.575], [0.828, 8.098, 15.158], [0.446, 1.189, 15.72], [4.148, 7.41, 16.345], [6.739, 2.51, 13.635], [9.21, 1.854, 14.895], [4.467, 5.538, 15.284], [4.086, 3.781, 13.144]]}, "run_times": ["melt and quench of 2 cells with the learned potential PET-MAD, 64 runs (162 atoms): 2,129 to 5,358 s each on 4 vCPUs (AMD EPYC, Intel Xeon).", "r²SCAN relaxation, 128 runs (162 atoms): 332 to 5,263 s each on 16 vCPUs (AMD EPYC, Intel Xeon).", "HSE06 single point, 4 runs (162 atoms): 456 to 1,578 s each on 16 vCPUs (AMD EPYC, Intel Xeon)."]}